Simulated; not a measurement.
{"formula": "Ag2UO2(SeO3)2", "space_group": "P2_1/c", "property": "effective masses", "method": {"name": "r²SCAN without spin–orbit coupling or phonons, as the bare bands' conductivity masses, averaged over each edge's carriers at 300 K", "program": "The DFT code and BoltzTraP2 26.3.1"}, "notes": ["A carrier's mass is the harmonic mean over directions.", "The distance to the next band is the least at one k-point, among the states within 0.1 eV of the edge.", "Values are capped at 50 mₑ. A heavier mass is only rough, and the interpolation's noise can make it far too light.", "In reality an actinide's 5f bands are much changed by spin–orbit coupling and by correlation, which are left out, so the figures for any edge that is made of them are only a rough guide.", "Coordinates of k are in the reciprocal axes of the conventional cell.", "The remaining notes are on the crystal's structure and ground state.", "Where empty 5f levels set the gap, that in r²SCAN can be far narrower than a hybrid functional's, and we haven't tested it against measurement.", "With spin–orbit coupling a gap in r²SCAN is usually too narrow, so it needn't be nearer the real one than the gap without."], "caution": "Some of these results are doubtful; see the notes after them.", "values": {"electron_mass_mₑ": "over 50", "electron_masses_by_direction_mₑ": {"along b": "over 50", "at 16° from [101]": "over 50", "at 22° from a": "over 50"}, "electron_density_of_states_mass_mₑ": 46, "effective_density_of_conduction_states_at_300_K_per_cm3": 7.8e+21, "conduction_bottom_at": "near k = (0.09, 0.17, −0.09)", "distance_to_the_next_conduction_band_eV": 0.0, "hole_mass_mₑ": 7.7, "hole_masses_by_direction_mₑ": {"along a": 4.7, "along b": 5.9, "normal to the ab plane": "over 50"}, "hole_density_of_states_mass_mₑ": 8.4, "effective_density_of_valence_states_at_300_K_per_cm3": 6.1e+20, "valence_top_at": "near k = (0.08, 0, −0.08)", "distance_to_the_next_valence_band_eV": 0.0}, "structure": {"cell": {"a": 5.833, "b": 6.584, "c": 21.608, "beta": 99.77}, "sites": [["Ag", "4e", 0.2396, 0.1151, 0.3389], ["Ag", "4e", 0.2594, 0.5947, 0.0438], ["U", "4e", 0.2285, 0.0757, 0.1448], ["Se", "4e", 0.2439, 0.1557, 0.9756], ["Se", "4e", 0.2945, 0.5487, 0.2237], ["O", "4e", 0.0378, 0.6401, 0.5639], ["O", "4e", 0.0393, 0.6753, 0.3382], ["O", "4e", 0.1932, 0.2554, 0.5462], ["O", "4e", 0.1527, 0.7345, 0.6952], ["O", "4e", 0.3273, 0.1213, 0.4474], ["O", "4e", 0.3484, 0.0655, 0.6568], ["O", "4e", 0.424, 0.1306, 0.25], ["O", "4e", 0.4979, 0.5293, 0.63]], "relaxed_in": "r²SCAN", "starting_structure": "a measured one from the Crystallography Open Database"}, "ground_state": {"method": "r²SCAN", "program": "dft", "energy_above_hull_meV_per_atom": 0, "magnetic_order": "none"}, "notes_on_the_results": {"notes": ["The conduction band comes within 0.02 eV of its bottom at a point near k = (0.08, 0, −0.08) too.", "Electrons, whose edge lies at a point near k = (0.09, 0.17, −0.09): 150 mₑ along b, 340 at 16° from [101] and 1700 at 22° from a, with a harmonic mean of 290. Their band comes within 0.02 eV of that edge at a point near k = (0.08, 0, −0.08), where the gap counts as direct. Their density-of-states mass, with all bands and valleys, is 46.1 mₑ. At the edge's own wavevector, the next band lies 0.01 eV higher. Among the states within 0.1 eV of the edge, that vertical distance falls to zero.", "Holes, whose edge lies at a point near k = (0.08, 0, −0.08): 4.67 mₑ along a, 5.87 along b and 140 normal to the ab plane, with a harmonic mean of 7.66. Their density-of-states mass, with all bands and valleys, is 8.41 mₑ. At the edge's own wavevector, the next band lies 0.02 eV lower. Among the states within 0.1 eV of the edge, that vertical distance falls to zero.", "The gap of these bands, 1.66 eV, is well under HSE06's with spin–orbit coupling, 3.01, so their edges may be other states than the real ones, or have other shapes.", "A check of the slopes at some points suggests that the interpolation makes the electrons about 13% too heavy.", "The remaining notes are on the crystal's structure and ground state.", "The ground state's band edges weren't searched for again with spin–orbit coupling, so its gap with that may be too wide."], "on_the_method": {"known_error": "We have no test on bands as narrow as its electrons' and holes', whose masses depend strongly on the functional, and whose real carriers often hop as small polarons."}}, "run_times": {"this_property": ["r²SCAN single point with band energies, 6 runs (52 atoms, 12 k-points): from 12 s (bands at 12 k-points) to 5.9 min (bands at 320 k-points) on 16 vCPUs, summing to 10 min.", "BoltzTraP2, band interpolation and Boltzmann transport (52 atoms, 29 bands, 122 irreducible k-points): 7 s on 4 vCPUs (AMD EPYC).", "Together these used 2.8 vCPU-hours."]}}